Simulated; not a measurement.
{"formula": "AgCuCdSiSe4", "space_group": "I-4", "property": "point defect", "of": {"defect": "Sr on Ag's site"}, "method": {"name": "HSE06 supercell at one k-point, with the atoms held where r²SCAN left them after a search in PBEsol, and corrected for its size", "program": "VASP 6.6.1, with our DFT code for the band gap and the permittivities, and pydefect 0.10.1 for the correction"}, "notes": ["Charges from +1 to −1 were calculated, in a supercell of 48 atoms whose images lie 10.8 Å apart. There, at one mean-value k-point, away from Γ, VASP relaxed nine defect structures with PBEsol, and then, with r²SCAN, the best at each charge that the defect held. A relaxation stops, often at its first step in the second functional, once it is predicted to gain under 4 meV more in the first or 8 meV in the second, and that gain is counted. One that runs out of steps may have up to 50 meV left. The size correction (after Kumagai and Oba) uses a static permittivity of 10.1 to 11.6 by axis.", "Only the nearest neighbours are listed, so longer bonds may be left out.", "A shallow level's depth isn't the hybrid's own, since the model takes its mass and permittivity from the study in r²SCAN.", "The remaining notes are on the crystal's structure and ground state.", "r²SCAN puts Cu's and Ag's filled d levels too high, so such a compound's gap is typically 0.6 to 1.1 eV too narrow, and can close."], "caution": "Some of these results are doubtful; see the notes after them.", "structure": {"cell": {"a": 5.832, "c": 11.269}, "sites": [["Ag", "2a", 0, 0, 0], ["Cu", "2b", 0, 0, 0.5], ["Cd", "2c", 0, 0.5, 0.25], ["Si", "2d", 0, 0.5, 0.75], ["Se", "8g", 0.2054, 0.2622, 0.6265]], "relaxed_in": "r²SCAN", "starting_structure": "a calculated one from the Open Quantum Materials Database"}, "values": {"host_band_gap_eV": 1.37, "stable_charges": [1, 0], "transition_levels": [{"charges": "+1/0", "above_valence_band_eV": 1.36, "below_conduction_band_eV": 0.01, "kind": "shallow donor"}]}, "ground_state": {"method": "r²SCAN", "program": "our DFT code", "energy_above_hull_meV_per_atom": 12, "magnetic_order": "none"}, "notes_on_the_results": {"notes": ["VASP then ran HSE06 on two of the defect's structures and on the perfect cell, with the atoms held. Those are the states that were stable in r²SCAN or might become so, and the hybrid hasn't tested any other charge. The valence-band top is the perfect cell's highest level, moved by r²SCAN's step from its k-point to the true top, and the gap of 1.4 eV is HSE06's by our DFT code.", "As the Fermi level rises through the gap, the defect's charge goes from +1 to 0. (+1/0) is shallow: no deeper state of its electron was found, and a hydrogen-like model with a calculated band mass of 0.13 free-electron masses binds it by roughly 0.014 eV. No negative state was found to be stable in the gap.", "Counting from the valence-band top, the study from r²SCAN's energies, in the same gap, has (+1/0) shallow, about 0.014 eV from the conduction-band bottom by a hydrogen-like model.", "At a charge of +1, it has 4 Se at 2.92 Å, where Ag had 4 Se at 2.63 Å.", "In HSE06 some of the charge is in a band at a charge of 0, so that state is left out.", "At a charge of −1 the extra electrons spread widely from each of the search's usual starting structures that settled in PBEsol, whose conduction band lies too low. So three distorted starting structures were relaxed again at a k-point where that band lies 0.46 eV higher. The lowest structure that kept those electrons localised wasn't the best at that charge back at the usual k-point. A DX centre isn't ruled out.", "These further numbers aren't settled. A state at a charge of 0 isn't counted, since some of the charge is in a band. If it is counted, then by HSE06's own states, at +1 and 0, (+1/0) lies 0.67 eV inside the conduction band. The energy of so spread an electron depends on the cell. At its one k-point, the perfect crystal's lowest empty level lies 0.99 eV above the conduction-band bottom, and the electron gains up to 0.11 eV by exchange with itself."], "on_the_method": {"known_error": "Twenty donors' levels were 0.13 eV from measured ones on average, but the eight deeper than 0.1 eV were 0.3 off and the worst 1.2."}}, "run_times": {"this_property": ["Our DFT code, r²SCAN single point (8 atoms, 4×4×4 k-mesh): 8 s on 4 vCPUs (AMD EPYC).", "Our DFT code, HSE06 single point with band energies (8 atoms, 75 k-points, bands at 1 k-point): 58 s on 16 vCPUs (AMD EPYC).", "Our DFT code, r²SCAN single point with band energies (8 atoms, 5×5×5 k-mesh, bands at 4 k-points): 15 s on 4 vCPUs (AMD EPYC).", "Our DFT code, r²SCAN DFPT Γ-point phonons, permittivity and Born charges with their ground state (8 atoms, 200 k-points, further k-points of its own for the field's response): 75 s on 16 vCPUs (AMD EPYC).", "pydefect, finite-size charge corrections, 10 runs: 2 to 3 s each on 4 vCPUs (AMD EPYC), summing to 25 s.", "Its runs, timed or not, include those on the perfect crystal, and the semilocal search for the defect's structures."]}}